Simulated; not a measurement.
{"property": "capture of carriers at a defect's level", "host": "zinc-blende BAs", "formula": "BAs", "space_group": "F-43m", "defect": "a vacancy of As", "symbol": "v_As", "level": "(0/-1)", "series": ["Capture at the levels of v_As in zinc-blende BAs", "Capture at the (0/-1) level of v_As in zinc-blende BAs, alone and with a neighbouring defect", "Capture at the (0/-1) level of defects on a site of As in zinc-blende BAs", "Capture at the (0/-1) level of a vacancy on an anion's site, in several hosts"], "method": "Every value is calculated by DFT, and not measured, in our plane-wave PAW DFT code. Each is under its method's name: the screened hybrid HSE06; DD-r²SCAN, which is r²SCAN with a share of 1/ε∞ = 0.107 of unscreened exact exchange; the middle-range hybrid HISS; or plain r²SCAN, whose gap is too narrow. The cell has 216 sites, on r²SCAN's lattice, with a shifted 2×2×2 k-mesh and smooth cutoffs centred on 300 eV (HSE06 and HISS) and 360 eV (DD-r²SCAN and r²SCAN). The defect's runs and the band edges take large frozen cores for As. Each charge's start came from a search of many sites, shapes and spins in r²SCAN and HSE06, on an earlier build. HSE06 relaxed those starts. To find two states that a downhill path joins, one charge's structure is then given the other charge and relaxed. Each method relaxed both states at those spins, and followed each along the line through the minima, with closed shells kept unpolarised. Lower electronic states were searched for at both minima's structures, and not at the other points. The points take a looser SCF tolerance than the default, which moved a test's energy by under 0.2 meV. Where the carrier leaves its orbital on the defect, the difference of the two curves is extended as a straight line. Levels have Kumagai and Oba's correction (Phys. Rev. B 89, 195205), and count from that method's own band edges. The ions beyond the cell are added, as a second vibration that a point charge displaces, to the relaxation energies, Huang–Rhys factors, light, barriers and cross-sections. Cross-sections follow Alkauskas, Yan and Van de Walle (Phys. Rev. B 90, 075202), on each method's anharmonic curves. All take HSE06's electron–phonon coupling with the bands within 26 meV of the edge, uncorrected for the cell's charge, and a point charge's Sommerfeld factor at HSE06's harmonic mean mass. That analysis is by our own code. There is no spin–orbit coupling, dispersion term, vibrational entropy or narrowing of the gap by vibrations.", "lab_check": {"result": "This kind missed most of the marks that were set before it was compared with measurements. Only its levels passed. The figures are HSE06's, mostly for Si, Ge and GaN, and no gate oxide or silicon nitride was checked.", "levels": "Passed in HSE06 and DD-r²SCAN, and missed in the other two. 55 of 57 were found, and missed by 0.13 eV on average (10% of the gap), and by up to 0.67. DD-r²SCAN's missed by 0.13, HISS's by 0.18 and r²SCAN's by 0.28. Differences within a host missed by 0.14 eV, which is 90% of their mean size, though those over 0.2 eV had the right sign in 93% of pairs. The only three in oxides (Ga₂O₃ and ZnO) were all about 0.4 eV too shallow (34 to 71% of their depth). HSE06's gaps of GaN and AlN are 8% too narrow, and the other hybrids' 5 to 16% too wide. Oxides' gaps may be further off.", "relaxation_energies": "Missed. 20 were too large by 0.17 eV on average (53% of the measured mean), as an offset and not a factor, and the other hybrids' were larger still. In GaN about 0.07 eV of that comes from how the measured ones are defined. Changes within a host were good to 28%, and those over 0.1 eV had the right sign in 96% of pairs. Ten phonon energies were 37% too low, largely as they leave out the ions beyond the cell.", "light": "Missed. All 16 energies were too low, by 0.45 eV on average (17%; DD-r²SCAN's missed by 12% and HISS's by 11%) and by up to 1.3 in ZnO, though changes over 0.2 eV within a host all had the right sign. Ten widths in GaN were within 11% on average, but their order was unreliable.", "cross_sections": "Missed badly. 30 of 44 got a value. The 16 that release under three times their relaxation energy were off by a median factor of 10, and by up to 10⁵. The other 14 were off by a median factor of about 6,000, and by up to 10¹⁰ or more, nearly all too low, as were all 7 at attractive centres.", "barriers": "Missed. The cross-sections' own had a value for only 11, which missed by 0.02 eV on average, or as much as their size. Of the 16 classical barriers on the curves, 8 were under 0.1 eV, and the rest were 0.12 to 2.3 eV. So a high barrier or a small cross-section here doesn't show that the real capture is slow."}, "known_error": "A random sample, of 69 levels of 25 defects, was repeated in HSE06 in a cell about twice as large, at one k-point. In gaps over 2 eV the levels moved by 0.3% of the gap on average, the relaxation energies by 1.5% of their mean and the barriers by 5% of theirs. In narrower gaps those were 1.3%, 7% and 27%, the last mostly in a few cases. Cross-sections typically moved under twofold, but at worst by over 10⁵ (in Ge). By the later, fuller set of those repeats, about one in nine distances between the minima, and one in seven Huang–Rhys factors, moved by 10% or more. Searching 26 crossings in all coordinates changed their barriers by about 20% of their mean, and lowered 5 by over 0.1 eV. In a small cell, VASP's HSE06 repeated 172 sums of the two relaxation energies to 0.3% of their mean in the wider gaps, and to 0.5% in the narrower. In one more it ended in another electronic state, and was 55% higher. A barrier that rests on an extended curve is rough. Searching 61 defects again, with three times the random moves, found a lower state at 7 of their 183 stable charges (4%).", "definitions": "Q is the mass-weighted distance along the straight line from the higher charge's minimum (x = 0) to the lower's (x = 1). A charge's relaxation energy is its energy at the other's structure above its own minimum. Its phonon energy is from the cell's curvature along Q about that minimum, and its Huang–Rhys factor counts the phonons in its relaxation. A barrier on the curves is the least classical energy at which the two states meet, with the carrier at its band's edge. Tunnelling or a crossing off the line can make a real activation energy far lower, and a repulsive centre's field adds to it. Marcus's is (released − λ)²/4λ, for the mean relaxation energy λ, where the two are within twofold. A capture is inverted if it releases more than the final charge's relaxation energy. Light's energies are vertical ones, between the level and that band's edge. They're given where they lie in the gap and both charges keep the carrier on the defect, and don't show that it glows. A width is at half height, for a Gaussian. It takes one vibration along the line for all those in the cell, and so is narrower than they would give wherever soft and stiff ones both take part. A cross-section is for direct capture by many phonons alone, into one final structure, and is the coefficient over √(3kT/m), with the density-of-states mass. It leaves out capture through excited or hydrogen-like states, other vibrations, Auger capture and light, so a real one can be far larger. The carrier is taken to be in its band, though many oxides trap holes by themselves. A host's atom between the sites, with an empty site beside it, has sometimes just swung aside by about 1 Å, with its bonds whole. A small v is a vacancy.", "notes_with_values_in_HSE06_unless_they_name_another_method": ["Some of these results are doubtful; see the notes after them."], "band_gap_eV": {"HSE06": 1.83, "DD-r²SCAN": 1.88, "HISS": 2.15, "r²SCAN": 1.38}, "level_above_valence_band_eV": {"HSE06": 1.1, "DD-r²SCAN": 0.95, "HISS": 1.16, "r²SCAN": 0.77}, "distance_between_the_minima_u½Å": {"HSE06": 0.83, "DD-r²SCAN": 0.81, "HISS": 0.83, "r²SCAN": 0.8}, "longest_move_of_an_atom_Å": {"HSE06": 0.04, "DD-r²SCAN": 0.05, "HISS": 0.08, "r²SCAN": 0.04}, "states": [{"charge": 0, "net_spin_μB": 1, "structure_in_HSE06": "A 4-fold site of As is empty.", "relaxation_energy_eV": {"HSE06": 0.06, "DD-r²SCAN": 0.06, "HISS": 0.07, "r²SCAN": 0.06}, "phonon_energy_meV": {"HSE06": 27, "DD-r²SCAN": 28, "HISS": 30, "r²SCAN": 27}, "Huang_Rhys_factor": {"HSE06": 2.3, "DD-r²SCAN": 2.2, "HISS": 2.4, "r²SCAN": 2.1}}, {"charge": -1, "net_spin_μB": 0, "structure_in_HSE06": "A 4-fold site of As is empty.", "relaxation_energy_eV": {"HSE06": 0.06, "DD-r²SCAN": 0.06, "HISS": 0.08, "r²SCAN": 0.06}, "phonon_energy_meV": {"HSE06": 27, "DD-r²SCAN": 28, "HISS": 31, "r²SCAN": 27}, "Huang_Rhys_factor": {"HSE06": 2.2, "DD-r²SCAN": 2.2, "HISS": 2.6, "r²SCAN": 2.1}}], "electron_capture": {"reaction": "v_As(0) + e⁻ → v_As(-1)", "centre": "neutral", "energy_released_eV": {"HSE06": 0.72, "DD-r²SCAN": 0.93, "HISS": 0.99, "r²SCAN": 0.61}, "barrier_rests_on_an_extended_curve_in": "HISS", "barrier_on_the_curves_eV": {"HSE06": 2.14, "DD-r²SCAN": "over 2.5", "HISS": "over 2.5", "r²SCAN": 1.66}, "Marcus's_barrier_eV": {"HSE06": 1.76, "DD-r²SCAN": "over 2.5", "HISS": "over 2.5", "r²SCAN": 1.32}, "emitted_light_eV": {"HSE06": 0.66, "DD-r²SCAN": 0.87, "HISS": 0.91, "r²SCAN": 0.55}, "its_width_at_0_K_eV": {"HSE06": 0.1, "DD-r²SCAN": 0.1, "HISS": 0.12, "r²SCAN": 0.09}, "absorbed_light_that_frees_the_carrier_eV": {"HSE06": 0.79, "DD-r²SCAN": 0.99, "HISS": 1.07, "r²SCAN": 0.67}, "doubts_on_the_cross_section": "In HSE06 the capture releases over three times its relaxation energy, where one vibration gives far too little, and other routes usually take over.", "direct_multiphonon_cross_section_at_300_K_cm²": {"HSE06": "under 1e-24", "DD-r²SCAN": "under 1e-24", "HISS": "under 1e-24", "r²SCAN": "under 1e-24"}, "in_HSE06": {"coupling_eV_per_u½Å": 0.0089, "coupling_taken_at": "v_As(-1)", "Sommerfeld_factor_at_300_K": 1.0}}, "hole_capture": {"reaction": "v_As(-1) + h⁺ → v_As(0)", "centre": "attractive", "energy_released_eV": {"HSE06": 1.1, "DD-r²SCAN": 0.95, "HISS": 1.16, "r²SCAN": 0.77}, "barrier_rests_on_an_extended_curve_in": "HSE06, DD-r²SCAN, HISS and r²SCAN", "barrier_on_the_curves_eV": {"HSE06": "over 2.5", "DD-r²SCAN": "over 2.5", "HISS": "over 2.5", "r²SCAN": 2.23}, "Marcus's_barrier_eV": {"HSE06": "over 2.5", "DD-r²SCAN": "over 2.5", "HISS": "over 2.5", "r²SCAN": 2.18}, "emitted_light_eV": {"HSE06": 1.04, "DD-r²SCAN": 0.89, "HISS": 1.08, "r²SCAN": 0.71}, "its_width_at_0_K_eV": {"HSE06": 0.1, "DD-r²SCAN": 0.1, "HISS": 0.11, "r²SCAN": 0.1}, "absorbed_light_that_frees_the_carrier_eV": {"HSE06": 1.16, "DD-r²SCAN": 1.01, "HISS": 1.24, "r²SCAN": 0.82}, "doubts_on_the_cross_section": "In HSE06 the capture releases over three times its relaxation energy, where one vibration gives far too little, and other routes usually take over. An attractive centre often captures much faster through its hydrogen-like states.", "direct_multiphonon_cross_section_at_300_K_cm²": {"HSE06": "under 1e-24", "DD-r²SCAN": "under 1e-24", "HISS": "under 1e-24", "r²SCAN": "under 1e-24"}, "in_HSE06": {"coupling_eV_per_u½Å": 0.0086, "coupling_taken_at": "v_As(0)", "Sommerfeld_factor_at_300_K": 8.2}}, "agreement_between_methods": {"the_level_lies": {"in the gap's upper half": "HSE06, DD-r²SCAN, HISS and r²SCAN"}, "the_lower_barrier_on_the_curves_is": {"the electron's": "HSE06 and r²SCAN", "neither, within 0.05 eV or both too high": "DD-r²SCAN and HISS"}, "the_electron's_capture_is": {"inverted": "HSE06, DD-r²SCAN, HISS and r²SCAN"}, "the_hole's_capture_is": {"inverted": "HSE06, DD-r²SCAN, HISS and r²SCAN"}, "range_of_λ_among_the_hybrids_as_percent_of_its_mean": 22}, "atoms_in_HSE06": {"orbital_that_takes_the_carrier": "By Löwdin's projections at x = 0.5 and one k-point, which can make like atoms differ, it has 34% on B4 (mostly p) and 34% on B3 (mostly p), and 6% on the half of the atoms that is furthest from the defect.", "bonds_and_near_distances_that_change_most_Å_from_0_to_-1": ["B2–B4 3.583 → 3.556", "B1–B4 3.583 → 3.556", "B3–B2 3.583 → 3.556", "B3–As2 2.033 → 2.010", "As1–B4 2.033 → 2.010", "As1–B6 2.098 → 2.076", "As2–B5 2.098 → 2.076", "B6–As4 2.076 → 2.063", "B5–As3 2.076 → 2.063"], "shortest_distances_between_a_vacancy's_neighbours_Å": ["B–B 3.58 → 3.56 (3.38 in the perfect crystal)", "B–B 3.58 → 3.56 (3.38 in the perfect crystal)", "B–B 3.58 → 3.56 (3.38 in the perfect crystal)", "B–B 3.58 → 3.56 (3.38 in the perfect crystal)", "B–B 3.58 → 3.61 (3.38 in the perfect crystal)", "B–B 3.63 → 3.61 (3.38 in the perfect crystal)"], "columns": "atom | place at x = 0, in Å from the defect's middle | move to x = 1, in Å | moments at x = 0 and 1, in μB", "nearest_atoms": ["B1 | -1.28 1.24 1.28 | 0.01 0.00 -0.01 | 0.42 0.46", "B2 | 1.28 1.24 -1.28 | -0.01 0.00 0.01 | 0.42 0.46", "B3 | 1.27 -1.28 1.27 | 0.01 0.04 0.01 | -0.14 -0.46", "B4 | -1.27 -1.28 -1.27 | -0.01 0.04 -0.01 | -0.14 -0.46", "As1 | -2.37 0.02 -2.37 | -0.02 -0.02 -0.02 | -0.01 -0.06", "As2 | 2.37 0.02 2.37 | 0.02 -0.02 0.02 | -0.01 -0.06", "B5 | 3.58 -1.20 3.58 | 0.02 0.01 0.02 | -0.01 -0.03", "B6 | -3.58 -1.20 -3.58 | -0.02 0.01 -0.02 | -0.01 -0.03", "As3 | 4.78 0.00 4.78 | 0.01 0.00 0.01 | 0.00 -0.01", "As4 | -4.78 0.00 -4.78 | -0.01 0.00 -0.01 | 0.00 -0.01"]}, "curves_in_HSE06": {"columns": "x | Q in u½Å | the cell's energy in eV above its own minimum, of v_As(0) | of v_As(-1). Brackets mark a point that the curve leaves out, as one charge's electrons are changing their state there or before it, and a dash one that wasn't obtained.", "points": ["-6.65 | -5.49 | 2.590 | 3.358", "-4.84 | -3.99 | 1.393 | 1.998", "-3.14 | -2.59 | 0.596 | 1.023", "-1.51 | -1.24 | 0.138 | 0.380", "0.00 | 0.00 | 0.000 | 0.061", "0.25 | 0.21 | 0.004 | 0.034", "0.50 | 0.41 | 0.015 | 0.015", "0.75 | 0.62 | 0.035 | 0.004", "1.00 | 0.83 | 0.062 | 0.000", "2.51 | 2.07 | 0.391 | 0.141", "4.11 | 3.40 | 1.053 | 0.602", "5.74 | 4.74 | 2.054 | 1.400", "7.45 | 6.16 | (2.641) | 2.599"]}, "host_crystal": {"primitive_cell_Å": ["2.3922 -2.3922 0.0000", "-2.3922 0.0000 -2.3922", "2.3922 2.3922 0.0000"], "supercell_matrix": [[-3, 0, 3], [-3, 0, -3], [-3, -6, -3]], "nearest_image_Å": 14.4, "means_over_directions_in_r²SCAN": {"optical_permittivity": 9.33, "static_permittivity": 9.39, "mean_longitudinal_optical_phonon_meV": 87}, "masses_of_one_band_and_valley_in_HSE06": {"electron": {"density_of_states": 0.35, "harmonic_mean": 0.28}, "hole": {"density_of_states": 0.47, "harmonic_mean": 0.22}}}, "notes_on_the_results": {"notes_with_values_in_HSE06_unless_they_name_another_method": ["The search for starts, in HSE06 or r²SCAN, met a state well under its own lowest v_As(0), at this charge or another, in which the host had rearranged further or another defect had formed. That state wasn't taken as a start.", "The search for starts, in HSE06 or r²SCAN, met a state well under its own lowest v_As(-1), at this charge or another, in which the host had rearranged further or another defect had formed. That state wasn't taken as a start.", "In the search for starts v_As(-1) had another spin within 0.1 eV, so its spin is undecided.", "v_As(-1) has opposed moments, and may be a broken-symmetry stand-in for its true spin state."]}, "run_times": ["HSE06 relaxation and search for lower electronic states in our DFT code, 3 runs (215 atoms): 32 to 33 s each on one H100.", "HSE06 in our DFT code: both charges' relaxations, the points of both curves, and the searches for lower electronic states (215 atoms): 325 s on one H100.", "HSE06 relaxation of the perfect supercell, and band edges in the primitive cell, in our DFT code (216 atoms): 12 s on one H200.", "HSE06 electron–phonon couplings with the band edges in our DFT code (215 atoms): 206 s on one H100.", "DD-r²SCAN in our DFT code: both charges' relaxations, the points of both curves, and the searches for lower electronic states (215 atoms): 502 s on one H100.", "DD-r²SCAN relaxation of the perfect supercell, and band edges in the primitive cell, in our DFT code (216 atoms): 22 s on one H200.", "HISS in our DFT code: both charges' relaxations, the points of both curves, and the searches for lower electronic states (215 atoms): 391 s on one H100.", "HISS relaxation of the perfect supercell, and band edges in the primitive cell, in our DFT code (216 atoms): 29 s on one H200.", "r²SCAN in our DFT code: both charges' relaxations, the points of both curves, and the searches for lower electronic states (215 atoms): 2,543 s on 32 vCPUs (AMD EPYC 9755).", "r²SCAN relaxation of the perfect supercell, and band edges in the primitive cell, in our DFT code (216 atoms): 34 s on 32 vCPUs (AMD EPYC)."]}